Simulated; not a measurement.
{"formula": "Hf3N", "space_group": "P6_322", "property": "plasma frequency and Fermi velocity", "method": {"name": "r²SCAN", "program": "The DFT code and BoltzTraP2 26.3.1", "known_error": "In our tests on 28 metals, its plasma frequencies missed the measured ones by 13% in the median and were mostly too high, most of all in the magnets Fe and FeSn, at 1.7 and 2.6 times the measured."}, "notes": ["BoltzTraP2 interpolated the bands from 1944 irreducible k-points. The sums over the Fermi surface are at 300 K, without spin–orbit coupling. The plasma frequency is Drude's, unscreened. All electrons are taken to have one mean free path λ, which isn't calculated. Correlations that make electrons heavier are left out."], "values": {"plasma_frequency_eV": 2.03, "rms_fermi_velocity_1e5_m_per_s": 3.51, "resistivity_times_mean_free_path_1e-16_ohm_m2": 43.4, "lowest_plasma_frequency_eV": 1.44, "highest_plasma_frequency_eV": 2.88, "resistivity_times_mean_free_path_along_best_axis_1e-16_ohm_m2": 22.2, "resistivity_times_mean_free_path_along_worst_axis_1e-16_ohm_m2": 82.9}, "structure": {"cell": {"a": 5.562, "c": 5.187}, "sites": [["Hf", "6g", 0.3464, 0, 0], ["N", "2c", "1/3", "2/3", 0.25]], "relaxed_in": "r²SCAN", "starting_structure": "a calculated one from the Alexandria database"}, "ground_state": {"method": "r²SCAN", "program": "dft", "energy_above_hull_meV_per_atom": 0, "magnetic_order": "none"}, "notes_on_the_results": {"notes": ["The plasma frequency is 1.44 eV in the ab plane and 2.88 along c, with a root mean square of 2.03.", "The resistivity times λ is 82.9 × 10⁻¹⁶ Ω m² in the ab plane and 22.2 along c, with a harmonic mean of 43.4."]}, "run_times": {"this_property": ["r²SCAN single point with band energies, 2 runs (8 atoms, 392 k-points): 24 s (bands at 60 k-points) and 34 s (bands at 133 k-points) on 4 vCPUs (AMD EPYC).", "r²SCAN single point with band energies, 7 runs (8 atoms, 392 k-points): from 13 s (bands at 320 k-points) to 59 s (bands at 1,944 k-points) on 16 vCPUs (AMD EPYC), summing to 2.9 min.", "BoltzTraP2, band interpolation and Boltzmann transport, 5 runs (8 atoms, 6 bands): from 3 s (60 irreducible k-points) to 30 s (1,944 irreducible k-points) on 4 vCPUs (Intel Xeon), summing to 47 s.", "Together these used 53 vCPU-minutes."]}}